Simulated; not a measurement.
{"formula": "BiCuPdS3", "space_group": "P2_12_12_1", "property": "surface energy and band edges", "of": {"face": "(0 0 1)", "termination": "Cu, with 2 S at 0.31 Å beneath it as cut"}, "method": {"name": "r²SCAN on a slab, with HSE06 for the band edges that are marked so", "program": "dft", "known_error": "In our tests on ten faces, ionisation energies were on average 0.4 eV off in HSE06 and 0.8 in r²SCAN, and up to 1.1 and 1.7 too low (MgO), and seven faces' affinities 0.3 and 0.4 eV off on average, and up to 0.9 and 1.2; the surface energy is untested."}, "notes": ["The cut breaks 5.2 Bi–S (2.88 Å) and 5.2 Cu–S (2.27 Å) bonds per nm², for the two new faces together.", "The slab is bare and stoichiometric. A learned potential (PET-OMat) chose its cut and starting positions, from which r²SCAN relaxed it, with its middle held. A reconstruction may have been missed.", "The remaining notes are on the crystal's structure and ground state.", "r²SCAN puts Cu's and Ag's filled d levels too high, so such a compound's gap is typically 0.6 to 1.1 eV too narrow, and can close."], "caution": "The crystal's structure or ground state is in some doubt; see the notes after the results.", "structure": {"cell": {"a": 4.981, "b": 7.69, "c": 12.779}, "sites": [["Bi", "4a", 0.0724, 0.1201, 0.128], ["Cu", "4a", 0.0239, 0.1192, 0.4371], ["Pd", "4a", 0.0046, 0.6311, 0.7507], ["S", "4a", 0.2279, 0.6342, 0.9148], ["S", "4a", 0.2292, 0.1261, 0.9114], ["S", "4a", 0.2433, 0.3801, 0.7039]], "relaxed_in": "r²SCAN", "starting_structure": "a calculated one from the Open Quantum Materials Database", "slab": {"atoms": 48, "thickness_A": 25.6, "surface_cell": {"a": 4.98, "b": 7.69, "gamma": 90.0}}}, "values": {"surface_energy_J_per_m2": 0.32, "ionisation_energy_eV": 5.23, "electron_affinity_eV": 4.57, "ionisation_energy_hse06_eV": 5.72, "electron_affinity_hse06_eV": 4.39, "gap_at_face_eV": 0.66, "tensile_surface_stress_averaged_over_directions_N_per_m": 0.4, "outer_atoms_move_out_from_slab_middle_A": {"Cu": -0.56}}, "ground_state": {"method": "r²SCAN", "program": "dft", "energy_above_hull_meV_per_atom": 0, "magnetic_order": "none"}, "notes_on_the_results": {"notes": ["The values leave out spin–orbit coupling, which takes the crystal's gap from 0.66 to 0.58 eV, and can move both band edges.", "The remaining notes are on the crystal's structure and ground state.", "The ground state's band edges weren't searched for again with spin–orbit coupling, so its gap with that may be too wide."]}, "run_times": {"this_property": ["The learned potential PET-OMat, first guess at the structure, which DFT may not use (24 atoms): 8 s on 4 vCPUs (Intel Xeon).", "The learned potential PET-OMat, screening and relaxations of candidate slabs, 4 runs: from 60 s (at most 128 atoms, 1 face) to 8.4 min (at most 128 atoms, 15 faces) on 16 vCPUs (AMD EPYC), summing to 14 min.", "r²SCAN relaxation in a fixed cell (24 atoms, 15 k-points, cell with vacuum, 5 steps): 47 s on 4 vCPUs (AMD EPYC 9R45).", "r²SCAN relaxation in a fixed cell, 9 runs (cell with vacuum): from 34 s (48 atoms, 15 k-points, 5 steps) to 10 min (120 atoms, 6 k-points, 5 steps) on 16 vCPUs, summing to 21 min.", "r²SCAN single point, 3 runs (24 atoms): from 36 s (24 k-points, cell with vacuum) to 66 s (72 k-points) on 4 vCPUs, summing to 2.5 min.", "r²SCAN single point, 15 runs: from 14 s (48 atoms, 8 k-points, cell with vacuum) to 4.7 min (120 atoms, 12 k-points, cell with vacuum) on 16 vCPUs, summing to 19 min.", "r²SCAN single point with band energies, 5 runs (cell with vacuum): from 52 s (48 atoms, 24 k-points, bands at 22 k-points) to 5.2 min (120 atoms, 12 k-points, bands at 14 k-points) on 16 vCPUs (AMD EPYC), summing to 15 min.", "r²SCAN single point with band energies, 2 runs (24 atoms, bands at 1 k-point): 23 s (54 k-points) and 24 s (48 k-points) on 4 vCPUs (AMD EPYC).", "HSE06 single point with band energies (24 atoms, 54 k-points, bands at 3 k-points): 96 s on 32 vCPUs (Intel Xeon).", "HSE06 single point, 5 runs (cell with vacuum): from 2.4 min (24 atoms, 12 k-points) to 17 min (72 atoms, 6 k-points) on 16 vCPUs, summing to 45 min.", "Together these used 31 vCPU-hours.", "These runs were for 5 cuts of its faces together."]}}